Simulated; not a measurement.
{"formula": "CdBi2", "space_group": "C2/m", "property": "relaxed structure and formation energy", "method": {"name": "r²SCAN+rVV10", "program": "dft"}, "notes": ["The hull is built from a list of measured and predicted phases of these elements, in the same method. Most of those were relaxed by a learned potential and then loosely by DFT, which in a few left the potential's cell as it was.", "Without spin–orbit coupling, which lowers free atoms of Tl, Pb, Bi and Po, the cohesive energy is too high.", "The states at the Fermi level are averaged over about 0.1 eV.", "A label such as Bi1 counts that element's sites, in the structure's order.", "The formation energy is relative to hcp Cd and rhombohedral Bi."], "values": {"formation_energy_eV_per_atom": 0.091, "energy_above_hull_meV_per_atom": 91, "cohesive_energy_eV_per_atom": 2.05, "band_gap_eV": 0.0, "states_at_fermi_level_per_eV_per_atom": 0.49, "unenhanced_sommerfeld_coefficient_mJ_per_K2_per_mol_of_atoms": 1.15, "density_g_per_cm3": 9.86, "volume_Å3_per_atom": 29.77, "magnetic_order": "none", "formation_energy_with_spin_orbit_eV_per_atom": 0.092, "band_gap_with_spin_orbit_eV": 0.0, "states_at_fermi_level_with_spin_orbit_per_eV_per_atom": 0.61, "dimensions_of_bonding": 3, "is_polar": false, "nearest_neighbours_Å": {"Bi–Bi": 3.12, "Cd–Bi": 3.12}, "neighbours": {"Cd": "6 Bi at 3.12 to 3.24 Å and 2 Cd at 3.19 Å", "Bi1": "4 Cd (1 at 3.12, 2 at 3.19 and 1 at 3.24 Å) and 2 Bi at 3.16 Å", "Bi2": "4 Bi (1 at 3.12, 2 at 3.16 and 1 at 3.24 Å) and 2 Cd at 3.17 Å"}, "lowest_mixture_of_other_formulas": [{"formula": "Bi", "share_of_atoms": 0.667}, {"formula": "Cd", "share_of_atoms": 0.333}], "energy_above_that_mixture_meV_per_atom": 91}, "structure": {"cell": {"a": 13.279, "b": 4.328, "c": 6.3, "beta": 99.33}, "sites": [["Cd", "4i", 0.1917, 0, 0.3386], ["Bi", "4i", 0.1595, 0, 0.8184], ["Bi", "4i", 0.4841, 0, 0.7495]], "relaxed_in": "r²SCAN+rVV10", "before_relaxation": {"source": "a calculated one from the Open Quantum Materials Database", "space_group": "C2/m", "cell": {"a": 13.596, "b": 4.434, "c": 6.034, "beta": 97.44}, "sites": [["Cd", "4i", 0.218, 0, 0.3287], ["Bi", "4i", 0.1368, 0, 0.8142], ["Bi", "4i", 0.4601, 0, 0.739]]}}, "notes_on_the_results": {"notes": ["DFT reaches this structure both by itself and after a learned potential has taken the relaxation's first steps. No distortion of lower symmetry was looked for, except any that an order of spins or orbitals brings, so the crystal may be unstable against one.", "The values with spin–orbit coupling rest on a further run, with no atom moved. All the others leave it out. The coupling's change in the states at the Fermi level is only rough, above all near a band's edge, since its tetrahedra aren't corrected for the bands' curvature.", "Another structure of this formula, one built by analogy with a form of CdAs₂, in space group I4_122, lies 24 meV per atom below the crystal. That structure has a formation energy of 0.067 eV per atom and 33.8 Å³ per atom, and is listed with 6 atoms in its primitive cell. On its own mesh of k-points, that structure's gap is zero in r²SCAN+rVV10.", "No lower state came from starting with parallel spins."], "on_the_method": {"known_error": "On compounds with a large volume per atom in our tests, it missed measured formation enthalpies by 0.06 eV per atom and volumes by 1.7% on average. Its competing phases and elements may have used any of our builds. Put on one zero, their energies agreed within 0.13 meV per atom in nine of ten, but about one magnetic run in fifty ended in another state."}}, "run_times": {"relaxation_and_ground_state": ["The learned potential PET-MAD, first guess at the structure, which DFT may not use (6 atoms): 12 s on 4 vCPUs (AMD EPYC).", "r²SCAN+rVV10 single point, 3 runs (6 atoms): from 11 s (50 k-points, spin-polarised) to 12 s (192 k-points, light settings) on 4 vCPUs (AMD EPYC), summing to 35 s.", "r²SCAN+rVV10 single point, 3 runs (6 atoms): from 7 s (192 k-points, spin-polarised, light settings) to 9 s (576 k-points) on 16 vCPUs (AMD EPYC), summing to 24 s.", "r²SCAN+rVV10 relaxation, 3 runs (6 atoms): from 15 s (225 k-points, 9 steps) to 24 s (576 k-points, 8 steps) on 16 vCPUs (AMD EPYC), summing to 61 s.", "r²SCAN+rVV10 relaxation (6 atoms, 80 k-points, 7 steps): 19 s on 4 vCPUs (AMD EPYC).", "r²SCAN+rVV10 single point with band energies (6 atoms, 270 k-points, bands at 356 k-points): 10 s on 16 vCPUs (AMD EPYC).", "r²SCAN+rVV10 single point with density of states (6 atoms, 135 k-points, 1,080-point k-mesh for the density of states): 9 s on 16 vCPUs (AMD EPYC).", "r²SCAN+rVV10+SOC single point with density of states (6 atoms, 135 k-points, 1,080-point k-mesh for the density of states): 29 s on 16 vCPUs (AMD EPYC).", "Together these used 40 vCPU-minutes."]}}